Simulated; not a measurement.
{"formula": "HfZr4Zn5", "space_group": "P4/mmm", "property": "surface energy and work function", "of": {"face": "(0 0 1)", "terminations": ["Zr, with Zn at 1.67 Å, Zr at 3.34 Å, Zn at 5.01 Å, Zr at 6.68 Å, Zn at 8.38 Å and Hf at 9.98 Å beneath it as cut", "Zn, with Zr at 1.67 Å, Zn at 3.37 Å and Hf at 4.97 Å beneath it as cut"]}, "method": {"name": "r²SCAN on a slab", "program": "dft", "known_error": "In our r²SCAN tests, work functions were 0.2 eV too low on average and up to 0.7 (37 faces of 16 crystals), and five elements' mean surface energies within 21% of measurement; compounds' are untested."}, "notes": ["The surface stress is rough: in our test on one face of a metal, it went from 0.8 to 1.9 N/m with the mesh and the thickness.", "The cut breaks 36.5 Zr–Zn (2.87 Å), 9.1 Zn–Zn (3.34 Å) and 9.1 Zr–Zr (3.34 Å) bonds per nm², for the two new faces together.", "The slab's two sides differ, so its energy and stress are their means, and any pair of numbers is in the order of the terminations.", "The slab is bare and stoichiometric. A learned potential (PET-OMat) chose its cut and starting positions, from which r²SCAN relaxed it, with its middle held. A reconstruction may have been missed, and no other thickness was tried.", "The values leave out spin–orbit coupling."], "values": {"mean_surface_energy_J_per_m2": 2.03, "work_function_eV": [4.05, 4.2], "mean_tensile_surface_stress_averaged_over_directions_N_per_m": 2.8, "outer_atoms_move_out_from_slab_middle_A": [{"Zr": -0.06}, {"Zn": 0.03}]}, "structure": {"cell": {"a": 3.309, "c": 16.619}, "sites": [["Hf", "1a", 0, 0, 0], ["Zr", "2g", 0, 0, 0.1985], ["Zr", "2g", 0, 0, 0.3994], ["Zn", "1d", 0.5, 0.5, 0.5], ["Zn", "2h", 0.5, 0.5, 0.0965], ["Zn", "2h", 0.5, 0.5, 0.299]], "relaxed_in": "r²SCAN", "starting_structure": "a calculated one from the Alexandria database", "slab": {"atoms": 10, "thickness_A": 16.6, "surface_cell": {"a": 3.31, "b": 3.31, "gamma": 90.0}}}, "ground_state": {"method": "r²SCAN", "program": "dft", "energy_above_hull_meV_per_atom": 6, "magnetic_order": "none"}, "notes_on_the_results": {"notes": ["Another cut of this face gives 2.03 J/m², as the mean of its two sides."]}, "run_times": {"this_property": ["The learned potential PET-OMat, first guess at the structure, which DFT may not use (10 atoms): 7 s on 4 vCPUs (AMD EPYC).", "The learned potential PET-OMat, screening and relaxations of candidate slabs, 3 runs (at most 112 atoms): from 37 s (1 face) to 3.1 min (15 faces) on 16 vCPUs (AMD EPYC), summing to 4.7 min.", "r²SCAN relaxation in a fixed cell, 4 runs (cell with vacuum): from 11 s (10 atoms, 121 k-points, 4 steps) to 71 s (40 atoms, 33 k-points, 7 steps) on 16 vCPUs, summing to 2.4 min.", "r²SCAN single point, 2 runs (10 atoms, 289 k-points, cell with vacuum): 90 to 91 s each on 4 vCPUs (Intel Xeon).", "r²SCAN single point, 5 runs: from 7 s (10 atoms, 1,156 k-points) to 2.6 min (40 atoms, 68 k-points, cell with vacuum) on 16 vCPUs, summing to 4.7 min.", "Together these used 3.4 vCPU-hours.", "These runs were for 4 cuts of its faces together."]}}